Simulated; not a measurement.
{"formula": "C6H3Cl2OTl", "space_group": "C2", "property": "relaxed structure and formation energy", "method": {"name": "r²SCAN+rVV10", "program": "our DFT code", "known_error": "On molecular and organic crystals with hydrogen in our tests, none with a Hubbard U, it put 14 formation energies 0.1 eV per atom below their measured enthalpies, and made volumes 5% too small, on average. Its competing phases and elements may have used any of our builds. Put on one zero, their energies agreed within 0.13 meV per atom in nine of ten, but about one magnetic run in fifty ended in another state."}, "notes": ["The values with spin–orbit coupling rest on a further run, with no atom moved. All the others leave it out. In our tests on six compounds, our DFT code and VASP differed by 0.01 eV per atom on average in the coupling's effect on the formation energy.", "The hull is built from a list of measured and predicted phases of these elements, in the same method. Most of those were relaxed by a learned potential and then loosely by DFT, which in a few left the potential's cell as it was.", "Without spin–orbit coupling, which lowers free atoms of Tl, Pb, Bi and Po, the cohesive energy is too high.", "The formation energy leaves out zero-point energy, which matters with so much hydrogen.", "The cohesive energy is relative to free atoms, and not to free molecules.", "An organic compound can lie far above the hull and still keep, since its bonds change only over high barriers.", "The groups are judged by their atoms' distances, and leave out bonds to metals.", "A label such as Tl1 counts that element's sites, in the structure's order.", "The formation energy is relative to hcp Tl, H₂ molecules, graphite, O₂ molecules and Cl₂ molecules.", "Another structure of this formula may hold other molecules, as an isomer does, and then isn't a form of the same compound.", "In a crystal of molecules, the gap in r²SCAN+rVV10 was typically 35 to 45% narrower than by G₀W₀ in our tests."], "values": {"formation_energy_eV_per_atom": -0.208, "energy_above_hull_meV_per_atom": 351, "cohesive_energy_eV_per_atom": 4.91, "band_gap_eV": 3.15, "gap_is_direct": false, "least_direct_gap_eV": 3.2, "density_g_per_cm3": 3.2, "volume_Å3_per_atom": 14.63, "magnetic_order": "none", "formation_energy_with_spin_orbit_eV_per_atom": -0.196, "band_gap_with_spin_orbit_eV": 3.05, "least_direct_gap_with_spin_orbit_eV": 3.09, "covalent_groups_of_non_metals_per_formula_unit": {"C6H3Cl2O": 1}, "dimensions_of_bonding": 0, "is_polar": true, "nearest_neighbours_Å": {"H–C": 1.08, "C–O": 1.32, "C–C": 1.39, "C–Cl": 1.73, "Tl–O": 2.54}, "neighbours": {"Tl1": "3 O (1 at 2.54, 1 at 2.58 and 1 at 2.61 Å) [distorted TlO₃ trigonal pyramid]", "Tl2": "3 O (1 at 2.55, 1 at 2.62 and 1 at 2.66 Å) [distorted TlO₃ trigonal pyramid]", "H1, H2, H3, H4, H5 and H6": "1 C at 1.08 to 1.09 Å", "C1, C2, C5, C8, C10 and C12": "1 H at 1.08 to 1.09 Å and 2 C at 1.39 to 1.41 Å (C–C–C 121°)", "C3 and C7": "1 O at 1.32 to 1.33 Å and 2 C at 1.41 Å", "C4, C6, C9 and C11": "2 C at 1.39 Å (118 to 121° apart) and 1 Cl at 1.73 Å", "O1 and O2": "1 C at 1.32 to 1.33 Å and 3 Tl at 2.54 to 2.66 Å", "Cl1, Cl2, Cl3 and Cl4": "1 C at 1.73 Å"}, "shortest_distances_of_other_pairs_Å": {"Tl–Tl": 3.86}, "lowest_mixture_of_other_formulas": [{"formula": "C", "share_of_atoms": 0.462}, {"formula": "(H3O)Cl", "space_group": "R3m", "share_of_atoms": 0.385, "formation_energy_eV_per_atom": -0.969, "structure_is_from": "the Materials Project"}, {"formula": "TlCl", "space_group": "Pm-3m", "share_of_atoms": 0.154, "formation_energy_eV_per_atom": -1.214, "structure_is_from": "the Materials Project"}], "energy_above_that_mixture_meV_per_atom": 351}, "structure": {"cell": {"a": 19.11, "b": 7.508, "c": 14.408, "beta": 132.63}, "sites": [["Tl", "4c", 0.0489, 0, 0.4098], ["Tl", "4c", 0.1456, 0.3404, 0.6738], ["H", "4c", 0.0362, 0.4651, 0.9305], ["H", "4c", 0.0717, 0.3045, 0.8172], ["H", "4c", 0.1165, 0.8388, 0.8026], ["H", "4c", 0.1212, 0.1864, 0.1755], ["H", "4c", 0.159, 0.58, 0.5242], ["H", "4c", 0.2511, 0.8855, 0.6559], ["C", "4c", 0.007, 0.4874, 0.1696], ["C", "4c", 0.0131, 0.3985, 0.7665], ["C", "4c", 0.0419, 0.4258, 0.3635], ["C", "4c", 0.0833, 0.6053, 0.2329], ["C", "4c", 0.1156, 0.5523, 0.4247], ["C", "4c", 0.1372, 0.635, 0.3609], ["C", "4c", 0.1722, 0.8794, 0.7137], ["C", "4c", 0.1718, 0.8046, 0.803], ["C", "4c", 0.1785, 0.1548, 0.0904], ["C", "4c", 0.1793, 0.2205, 0.1816], ["C", "4c", 0.254, 0.1985, 0.0996], ["C", "4c", 0.2478, 0.8307, 0.7226], ["O", "4c", 0.027, 0.3335, 0.4271], ["O", "4c", 0.1054, -0.0057, 0.6283], ["Cl", "4c", 0.0853, 0.0223, 0.9691], ["Cl", "4c", 0.11, 0.7121, 0.1542], ["Cl", "4c", 0.235, 0.7755, 0.4457], ["Cl", "4c", 0.2439, 0.6262, 0.0124]], "relaxed_in": "r²SCAN+rVV10", "before_relaxation": {"source": "a measured one from the Crystallography Open Database", "space_group": "C2", "cell": {"a": 19.813, "b": 7.64, "c": 14.29, "beta": 132.82}, "sites": [["Tl", "4c", 0.0462, 0, 0.4097], ["Tl", "4c", 0.1408, 0.3382, 0.6754], ["H", "4c", 0.0355, 0.4982, 0.9187], ["H", "4c", 0.0728, 0.3455, 0.8186], ["H", "4c", 0.1248, 0.8354, 0.7986], ["H", "4c", 0.1299, 0.2361, 0.1792], ["H", "4c", 0.1622, 0.5414, 0.527], ["H", "4c", 0.2497, 0.925, 0.6698], ["C", "4c", 0.001, 0.5094, 0.171], ["C", "4c", 0.019, 0.4164, 0.771], ["C", "4c", 0.0466, 0.4294, 0.37], ["C", "4c", 0.08, 0.6254, 0.245], ["C", "4c", 0.122, 0.5344, 0.437], ["C", "4c", 0.1396, 0.6334, 0.373], ["C", "4c", 0.171, 0.8884, 0.717], ["C", "4c", 0.174, 0.8164, 0.802], ["C", "4c", 0.176, 0.1674, 0.092], ["C", "4c", 0.179, 0.2534, 0.182], ["C", "4c", 0.2494, 0.2084, 0.099], ["C", "4c", 0.249, 0.8644, 0.727], ["O", "4c", 0.0299, 0.3244, 0.4302], ["O", "4c", 0.1033, 0.0074, 0.6278], ["Cl", "4c", 0.0858, 0.0351, 0.9751], ["Cl", "4c", 0.1042, 0.7409, 0.166], ["Cl", "4c", 0.238, 0.761, 0.4624], ["Cl", "4c", 0.2491, 0.6128, 0.0068]]}}, "measured": ["Measured at 100 K: a = 19.813 Å, b = 7.640 Å, c = 14.290 Å and β = 132.82° (Akhbari and Morsali, CrystEngComm, 2012; COD 7207345). The relaxed volume is 4.1% smaller. In the measured cell, the relaxed fractional coordinates put the farthest atom 0.38 Å from its measured place. One C atom's nearest O in the measured crystal lies at 1.39 Å, and in the relaxed one those two lie 1.33 Å apart. One C atom's 2 nearest C in the measured crystal lie at a mean of 1.38 Å, and in the relaxed one the same atoms lie at a mean of 1.41 Å. Either the calculation or the measurement may be at fault, since published coordinates are often much less sure than the cell."], "notes_on_the_results": {"notes": ["DFT reaches this structure both by itself and after a learned potential has taken the relaxation's first steps. No distortion of lower symmetry was looked for, except any that an order of spins or orbitals brings, so the crystal may be unstable against one.", "Through its 3 O, each Tl shares edges with 3 Tl. That count leaves out C and Cl.", "The strongest bonds, judged by their lengths, form separate Tl₄H₁₂C₂₄O₄Cl₈ groups, and the shortest contact between those is H–H at 2.73 Å. Between atoms other than H it is C–Cl at 2.96 Å.", "Another structure of this formula, a measured one (COD 7207346) in space group P2_1/c, lies 13 meV per atom below the crystal. That structure has a formation energy of −0.221 eV per atom and 14.0 Å³ per atom, and is listed with 52 atoms in its primitive cell. On its own mesh of k-points, that structure's gap is 3.1 eV in r²SCAN+rVV10.", "No moments survive from a start with parallel spins.", "The band gap is indirect, from the zone-boundary point k = (0, 0, 0.5) to the zone-boundary point k = (0.5, 0.5, 0). The least direct gap lies at the zone-boundary point k = (0.5, 0.5, 0). Here k is in the reciprocal axes of the conventional cell."]}, "run_times": {"relaxation_and_ground_state": ["The learned potential PET-MAD, first guess at the structure, which DFT may not use (52 atoms): 31 s on 4 vCPUs (Intel Xeon).", "Our DFT code, r²SCAN+rVV10 single point, 3 runs (52 atoms): from 16 s (12 k-points) to 41 s (18 k-points, spin-polarised) on 16 vCPUs (Intel Xeon), summing to 87 s.", "Our DFT code, r²SCAN+rVV10 relaxation, 4 runs (52 atoms): from 31 s (18 k-points, 2 steps) to 78 s (18 k-points, 12 steps) on 16 vCPUs (Intel Xeon), summing to 3.8 min.", "Our DFT code, r²SCAN+rVV10 single point with band energies, 3 runs (52 atoms, 18 k-points): from 39 s (bands at 15 k-points) to 58 s (bands at 51 k-points) on 16 vCPUs (Intel Xeon), summing to 2.5 min.", "Our DFT code, r²SCAN+rVV10+SOC single point with band energies (52 atoms, 12 k-points, bands at 9 k-points): 64 s on 16 vCPUs (Intel Xeon).", "Together these used 2.4 vCPU-hours."]}}